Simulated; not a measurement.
{"formula": "Ba2Gd(BO3)2Cl", "space_group": "P2_1/m", "property": "surface energy and band edges", "of": {"face": "(1 0 1)", "termination": "Cl, with 2 O at 0.24 Å beneath it as cut"}, "method": {"name": "r²SCAN on a slab, with HSE06 for the band edges that are marked so", "program": "dft", "known_error": "Magnets with a gap are untested, and on ten faces of other crystals ionisation energies were on average 0.8 eV too low in r²SCAN and 0.4 eV off in HSE06, and up to 1.7 and 1.1 too low."}, "notes": ["The slab was started in the crystal's magnetic order, and no other was tried at the face.", "The band edges are the crystal's own, and leave out the face's states in the gap.", "The moments are sizes, for each element's outermost atoms, however deep those lie. Each is within a sphere whose radius is about 0.4 of its atom's shortest bond, so a change in that bond at the face changes the value by that alone.", "The cut breaks 8.2 Ba–Cl (3.20 to 3.55 Å), 5.5 Gd–O (2.43 Å) and 2.7 Ba–O (2.83 Å) bonds per nm², for the two new faces together.", "The slab's atoms weren't shaken in DFT, so any distortion that orders the orbitals at the face may have been missed. In our tests with a U on six faces whose ions have a choice of orbitals, shaking lowered two surface energies, by 12 and 23%.", "The slab is bare and stoichiometric. A learned potential (PET-OMat, with Tb for Gd) chose its cut and starting positions, from which r²SCAN relaxed it, with its middle held. A reconstruction may have been missed.", "The remaining notes are on the crystal's structure and ground state.", "The gap in r²SCAN is typically 20 to 30% too narrow, by our tests.", "r²SCAN can choose the wrong magnetic order, or give one to a crystal that really has none."], "caution": "Some of these results are doubtful; see the notes after them.", "values": {"surface_energy_J_per_m2": 0.54, "ionisation_energy_eV": 6.12, "electron_affinity_eV": 1.43, "ionisation_energy_hse06_eV": 6.91, "electron_affinity_hse06_eV": 1.16, "gap_at_face_eV": 4.36, "filled_surface_states_above_valence_top_eV": 0.33, "tensile_surface_stress_averaged_over_directions_N_per_m": 0.3, "outer_atoms_move_out_from_slab_middle_A": {"Cl": 0.23}, "moment_within_spheres_of_topmost_atoms_μB": {"Gd": 6.81}, "their_moment_within_spheres_in_the_crystal_μB": {"Gd": 6.86}}, "structure": {"cell": {"a": 6.478, "b": 5.336, "c": 11.384, "beta": 95.91}, "sites": [["Ba", "2e", 0.0939, 0.25, 0.2084], ["Ba", "2e", 0.3413, 0.25, 0.5735], ["Gd", "2e", 0.3461, 0.25, 0.9114], ["B", "2e", 0.6249, 0.25, 0.2778], ["B", "2e", 0.7894, 0.25, 0.9246], ["O", "2e", 0.4748, 0.25, 0.3545], ["O", "2e", 0.9902, 0.25, 0.9023], ["O", "4f", 0.2893, 0.5292, 0.7584], ["O", "4f", 0.3227, 0.5306, 0.0673], ["Cl", "2e", 0.8497, 0.25, 0.5848]], "relaxed_in": "r²SCAN", "starting_structure": "a calculated one from the Materials Project", "slab": {"atoms": 72, "thickness_A": 16.1, "surface_cell": {"a": 5.34, "b": 13.67, "gamma": 90.0}}}, "ground_state": {"method": "r²SCAN", "program": "dft", "energy_above_hull_meV_per_atom": 0, "magnetic_order": "antiferromagnetic"}, "notes_on_the_results": {"notes": ["Relaxing moves Cl atoms by up to 1.6 Å, so the values are of a face that has rearranged, and may no longer end as it was cut."]}, "run_times": {"this_property": ["The learned potential PET-OMat, first guess at the structure, which DFT may not use (24 atoms): 9 s on 4 vCPUs (AMD EPYC).", "The learned potential PET-OMat, screening and relaxations of candidate slabs, 3 runs (at most 96 atoms): from 2.8 min (1 face) to 15 min (14 faces) on 16 vCPUs, summing to 22 min.", "r²SCAN relaxation in a fixed cell, 8 runs (spin-polarised, cell with vacuum): from 37 s (24 atoms, 9 k-points, 5 steps) to 5.8 min (72 atoms, 6 k-points, 10 steps) on 16 vCPUs, summing to 18 min.", "r²SCAN single point, 13 runs (spin-polarised): from 18 s (24 atoms, 16 k-points, cell with vacuum) to 2.6 min (72 atoms, 8 k-points, cell with vacuum) on 16 vCPUs, summing to 12 min.", "r²SCAN single point (24 atoms, 6 k-points, spin-polarised, cell with vacuum): 75 s on 4 vCPUs (Intel Xeon).", "r²SCAN single point with band energies, 4 runs (spin-polarised, cell with vacuum): from 2.5 min (48 atoms, 16 k-points, bands at 22 k-points) to 5.3 min (72 atoms, 8 k-points, bands at 18 k-points) on 16 vCPUs (Intel Xeon), summing to 16 min.", "r²SCAN single point with band energies, 2 runs (24 atoms, bands at 1 k-point, spin-polarised): 34 s (18 k-points) and 37 s (24 k-points) on 4 vCPUs (Intel Xeon).", "HSE06 single point with band energies (24 atoms, 18 k-points, bands at 3 k-points, spin-polarised): 87 s on 16 vCPUs (Intel Xeon).", "HSE06 single point, 3 runs (spin-polarised, cell with vacuum): from 81 s (24 atoms, 6 k-points) to 3.4 min (48 atoms, 3 k-points) on 16 vCPUs, summing to 6.8 min.", "Together these used 21 vCPU-hours.", "These runs were for 4 cuts of its faces together."]}}